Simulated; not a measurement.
{"formula": "ScNiRh4In2", "space_group": "P4/mmm", "property": "magnetocrystalline anisotropy and orbital moments", "method": {"name": "r²SCAN with spin–orbit coupling, in the projected form, by second variation, summed by tetrahedra", "program": "dft", "known_error": "On 20 ferromagnetic metals in our tests, given their measured structures and orders, it had the measured easy direction for 16 and the anisotropy constant within a factor of two for 10, but another order can reverse its sign. r²SCAN has no unique form for spins that can tilt. On 60 random magnets with small cells, in the DFT code but with smearing, older PAW data and coarser k-meshes, the spin–orbit part in its multicollinear form, which we trust less, differed from the projected form's by a median of 21%, and had the other sign for 6. In the projected form, second variation came within 10% of self-consistent runs for 56 of the 58 of those that had both."}, "notes": ["The anisotropy is for 0 K, and includes the dipolar energy. We haven't tested the orbital moments against measurements.", "The remaining notes are on the crystal's structure and ground state.", "r²SCAN can give a metal moments that are too large, or that the real one lacks, and can choose the wrong order."], "values": {"anisotropy_constant_MJ_per_m3": 0.59, "anisotropy_energy_meV_per_magnetic_atom": 0.45, "easy_axis": "c", "direction_is_clear_of_the_k_point_error": true, "orbital_moments_μB": {"spins along c": {"Ni": 0.076, "Rh": 0.018}, "spins along a": {"Ni": 0.099, "Rh": 0.013}}}, "structure": {"cell": {"a": 4.423, "c": 6.299}, "sites": [["Sc", "1a", 0, 0, 0], ["Ni", "1d", 0.5, 0.5, 0.5], ["Rh", "4i", 0, 0.5, 0.2617], ["In", "1b", 0, 0, 0.5], ["In", "1c", 0.5, 0.5, 0]], "relaxed_in": "r²SCAN", "starting_structure": "a calculated one from the Open Quantum Materials Database"}, "ground_state": {"method": "r²SCAN", "program": "dft", "energy_above_hull_meV_per_atom": 37, "magnetic_order": "antiferromagnetic"}, "notes_on_the_results": {"notes": ["In the calculated order, spins are parallel out to 6.26 Å, and opposed in all of the Ni–Ni pairs at 6.30 Å and in all at 7.70 Å. The real crystal's pattern can be another.", "Spin–orbit coupling is added to the collinear state by second variation. In r²SCAN the spin moments within atomic spheres are Ni ±1.14, Rh ±0.26 μB.", "The easy axis is c. Spins at right angles to it, along a, cost 0.45 meV per magnetic atom more, so K = 0.59 MJ/m³, to within about 0.08 from the k-points and how they are summed.", "In meV per magnetic atom, the energy along a less that along c is made of +0.374 from spin–orbit coupling in second variation with smearing, +0.092 from removing the smearing and −0.012 from the dipolar fields between the atoms (without a sample's shape). Half the change in each element's spin–orbit energy is Sc +0.004, Ni +0.096, Rh +0.165, In +0.093. That splits what two elements cause together equally between them, and would add up to the first part if second order were exact.", "Orbital moments are means over a site's atoms, projected on orthogonalised (Löwdin) atomic orbitals, in second variation, and positive where parallel to the atom's spin.", "The dipolar part is summed over the spin density of the run without spin–orbit coupling. It leaves out each atom's field on itself, taking an atom to be all the points that lie nearest to it.", "In its projected form, r²SCAN sees the spin density only along the direction that is being tested, so a tilt of the spins away from that direction has no exchange field.", "By the DFT code's own check, the state without spin–orbit coupling may be unstable. No lower one was sought, and it could have another anisotropy.", "The finest k-mesh has 1,152 points. The directions' energies are summed on it by tetrahedra, which have no smearing but converge more slowly with the k-mesh. The density, the spin and orbital moments and the elements' shares have a Gaussian smearing of 0.1 eV. The PAW data and the cutoff, of 528 eV, are the defaults of the DFT code."]}, "run_times": {"this_property": ["r²SCAN single point (16 atoms, 144 k-points, spin-polarised): 58 s on 4 vCPUs (Intel Xeon).", "NumPy and SciPy, dipolar sum over the spin density: 16 s on 4 vCPUs (Intel Xeon).", "r²SCAN single point with force-theorem magnetic anisotropy, continued from the converged state (16 atoms, 144 k-points, 1,152-point k-mesh for the non-self-consistent bands, spin-polarised): 7.6 min on 4 vCPUs (Intel Xeon).", "Together these used 35 vCPU-minutes."]}}